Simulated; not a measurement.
{"formula": "Nb2O5", "space_group": "P2_12_12_1", "property": "Pockels effect", "method": {"name": "r²SCAN perturbation theory for χ⁽²⁾, the Raman tensors, the Born charges and the vibrations at Γ, in a clamped cell at 0 K and at low optical frequency", "program": "The DFT code, with our own scripts for combining those by Veithen, Gonze and Ghosez's formula", "known_error": "In our tests on ten bulk crystals with gaps over 1.5 eV in r²SCAN, a main entry was typically 16% from the measured one and 0.6 to 1.3 times it, but three or four times off against films of AlN and GaN, and other entries were rougher."}, "notes": ["r is in Voigt's notation, with x, y and z along a, b and c. Symmetry gives the entries that aren't listed, and all change sign in the inverted crystal.", "Each largest value is over all polarisations of the light and directions of the field. The field's sense, which isn't given, is the one that makes r positive, and its parts' signs follow that.", "A field E changes the refractive index n by −n³rE/2.", "The remaining notes are on the crystal's structure and ground state.", "In a wide-gap oxide of Ti, V, Nb, Ta, Mo or W, the gap in r²SCAN is typically 0 to 15% below the measured edge of absorption, by our tests."], "caution": "The crystal's structure or ground state is in some doubt; see the notes after the results.", "structure": {"cell": {"a": 5.068, "b": 7.406, "c": 10.91}, "sites": [["Nb", "4a", 0.0796, 0.052, 0.2429], ["Nb", "4a", 0.1646, 0.5891, 0.9549], ["O", "4a", 0.0141, -0.0144, 0.4144], ["O", "4a", 0.0583, 0.3087, 0.5464], ["O", "4a", 0.1034, 0.0108, 0.6849], ["O", "4a", 0.1373, 0.6142, 0.3907], ["O", "4a", 0.1161, 0.3027, 0.2927]], "relaxed_in": "r²SCAN", "starting_structure": "a calculated one from the Materials Project"}, "values": {"largest_r_pm_per_V": 3.56, "largest_n3r_pm_per_V": 36.5, "largest_n3r_over_the_permittivity_along_the_field_pm_per_V": 1.45, "of_the_largest_r": {"light_polarised": "at θ = 45° from z and φ = 0° from x", "field": "along b", "electrons_part_pm_per_V": -0.11, "ions_part_pm_per_V": 3.67, "clamped_permittivity_along_the_field": 25.2, "vibrations_that_give_most": [{"frequency_cm-1": 142, "part_pm_per_V": 1.54, "kinetic_energy": "67% on Nb and 33% on O"}, {"frequency_cm-1": 472, "part_pm_per_V": 0.7, "kinetic_energy": "86% on O and 14% on Nb"}]}, "r_pm_per_V": {"r52": 3.56, "r41": 2.4, "r63": 1.33}, "electrons_parts_pm_per_V": {"r52": -0.11, "r41": -0.12, "r63": -0.12}, "ions_parts_pm_per_V": {"r52": 3.67, "r41": 2.52, "r63": 1.46}, "refractive_indices_for_light_polarised": {"along a": 2.163, "along b": 2.051, "along c": 2.182}}, "measured": ["Measured on Nb2O5 (B, C2/c): refractive index 2.64 (at 632.8 nm)."], "ground_state": {"method": "r²SCAN", "program": "dft", "energy_above_hull_meV_per_atom": 66, "magnetic_order": "none"}, "notes_on_the_results": {"notes": ["The electrons' response keeps r²SCAN's own gap, which is about 3.6 eV on its k-mesh, though a mesh can miss the band edges. The cell is clamped, as above its acoustic resonances, so the part that a piezoelectric strain adds is left out.", "The product n³r is largest for about the same light and field as r.", "The ratio of n³r to the clamped permittivity along the field is largest for about the same light and field as r.", "The remaining notes are on the crystal's structure and ground state.", "The crystal's relaxation moved far from the starting structure.", "The crystal lies 66 meV per atom above another structure of this formula, a measured one (COD 1528678) in space group C2/c."]}, "run_times": {"this_property": ["r²SCAN DFPT Raman tensors and χ⁽²⁾ with their ground state (28 atoms, 18 k-points, 72-point k-mesh for the density and further k-points of its own for the field's response): 1.9 min on 16 vCPUs (AMD EPYC).", "r²SCAN DFPT Γ-point phonons, permittivity and Born charges with their ground state (28 atoms, 45 k-points, further k-points of its own for the field's response): 99 s on 16 vCPUs (AMD EPYC).", "Together these used 56 vCPU-minutes."]}}